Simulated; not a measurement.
{"formula": "LaIr3B2", "space_group": "P6/mmm", "property": "electric field gradients and quadrupole couplings", "method": {"name": "r²SCAN", "program": "dft", "known_error": "These runs use's own PAW data, which differ from the ground state's."}, "notes": ["The gradients are for atoms at rest. Vzz is the tensor's principal value of largest size. A coupling is the size of eQVzz/h, for the isotope's tabulated quadrupole moment Q (Stone, IAEA, INDC(NDS)-0833, 2021).", "Spin–orbit coupling is left out, which can move the gradients at and beside Ir. In our tests it moved some heavy elements' by next to nothing, and Bi's in Bi₂Se₃ by over half."], "caution": "Some of these results are doubtful; see the notes after them.", "values": {"sites": {"La": {"Vzz_1e21_V_per_m2": 32.7, "asymmetry": 0.0, "isotope": "139La", "quadrupole_coupling_size_MHz": 163, "highest_NQR_line_MHz": 34.9}, "Ir": {"Vzz_1e21_V_per_m2": 9.44, "asymmetry": 0.78, "Vzz_axis": "along c", "isotope": "191Ir", "quadrupole_coupling_size_MHz": 186, "highest_NQR_line_MHz": 102}, "B": {"Vzz_1e21_V_per_m2": -0.12, "asymmetry": 0.0, "isotope": "11B", "quadrupole_coupling_size_MHz": 0.119, "highest_NQR_line_MHz": 0.059}}}, "structure": {"cell": {"a": 5.567, "c": 3.104}, "sites": [["La", "1a", 0, 0, 0], ["Ir", "3g", 0.5, 0, 0.5], ["B", "2c", "1/3", "2/3", 0]], "relaxed_in": "r²SCAN", "starting_structure": "a measured one from the Crystallography Open Database"}, "ground_state": {"method": "r²SCAN", "program": "dft", "energy_above_hull_meV_per_atom": 41, "magnetic_order": "none"}, "notes_on_the_results": {"notes": ["By Löwdin's projections in the DFT code, Ir's d orbitals hold 7.84 electrons, and dxy + dx²−y² − (dxz + dyz)/2 − dz² is +0.07, with z along the axis of Vzz. These counts move charge from anions to cations, so they compare only between sites with like neighbours, and to about 0.03 electron. A positive imbalance makes Vzz more positive, but uneven p orbitals, which aren't counted, often outweigh it.", "The gradient at Ir is less sure than the known error says.", "At La and B, a coarser mesh of k-points may change the gradient by up to a quarter, or by 0.04 × 10²¹ V/m² where it is small."]}, "run_times": {"this_property": ["r²SCAN single point with electric field gradients (6 atoms, 5,850 k-points): 65 s on 4 vCPUs (Intel Xeon).", "r²SCAN single point with electric field gradients on a coarser k-mesh as a check (6 atoms, 2,880 k-points): 29 s on 4 vCPUs (Intel Xeon).", "r²SCAN single point (6 atoms, 1,296 k-points): 11 s on 4 vCPUs (AMD EPYC).", "Together these used 7.0 vCPU-minutes."]}}